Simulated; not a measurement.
{"property": "migration barrier, by several methods", "host": "AlN", "host_structure": "wurtzite", "defect": "interstitial Au", "charge": 1, "unpaired_electrons": 0, "definition": "The highest point of the lowest path that was found on which the guest can travel without end in at least one direction, counted from the defect's lowest form (a form is a relaxed local minimum), at a fixed charge and spin. As for diffusion in equilibrium, the path needn't pass through that form, though a guest that starts there has to get out of it first. The guest may take a host atom's site while that atom stays beside it (within 3.3 Å for the lowest form, unless the path has a lower one, and about 4.7 Å on the way, or 0.3 Å more in the larger cell). It leaves out the energy to form the defect, and any trapping at others. That path is r²SCAN's, for travel within the (0 0 1) plane. A rough first look in r²SCAN tried the charges +3, +1 and −1. This one was taken as the lowest of those over part of the gap. It needn't be the stable one at a given Fermi level.", "in_every_method": "The structures are r²SCAN's, in fixed supercells on the host's r²SCAN lattice, and the other methods' values are at those. A method shares the doubts of those that it builds on. There is no zero-point, thermal or spin–orbit term, and the two functionals have no added dispersion term. The values are for supercells with no spin polarisation, and a state with opposite moments on two parts of the defect can be lower. A charged cell has a uniform background, and no correction, which would nearly cancel in a barrier.", "check_against_measurements": "Only the two functionals were set against measurements of anything like this defect. The search can miss a lower form or path, which no later method would mend, and a measured barrier can include trapping or be along a harder direction.", "methods": [{"method": "r²SCAN", "program": "dft", "how": "Plane-wave PAW DFT, on the host's r²SCAN lattice, with the supercell fixed and all atoms free. Forms were relaxed from many starts and joined by climbing-image elastic bands, in r²SCAN at 420 eV, in 96 sites with one mean-value k-point. The search then went on from its low forms and hops in 300 sites with the Γ point. In all it took 69 relaxations and 46 bands in r²SCAN. r²SCAN's barrier is from single points on the deciding structures, at 520 eV with one mean-value k-point. Those runs were made earlier, and aren't among the times below.", "known_error": "It missed 10 loosely measured barriers of interstitials, most in nitrides, by 0.43 eV on average (at worst 1.15 too low).", "barrier_eV": 1.15}, {"method": "HSE06", "program": "dft", "how": "r²SCAN's value, plus the change from r²SCAN to HSE06 in self-consistent single points, in 96 sites at 520 eV with one mean-value k-point.", "known_error": "With its own structures it did about as well as r²SCAN on those.", "doubts": ["Some of these results are doubtful; see the notes after them."], "barrier_eV": 1.13, "notes_on_the_results": {"doubts": ["r²SCAN's value in the smaller cell, where this and the later corrections are taken, differs from the larger cell's by 0.26 eV."]}}, {"method": "RPA+ on r²SCAN's orbitals", "program": "dft", "how": "r²SCAN's value, plus the change from r²SCAN to exact exchange with random-phase correlation and a local short-range correction, evaluated once on r²SCAN's orbitals. That is for the whole cell of 96 sites at 500 eV, without the cores' correlation, at the one k-point (½, ½, 0).", "known_error": "It wasn't checked on this sort of defect, and was no nearer than r²SCAN to other guests' measured barriers. Another k-point moved its change by up to 0.24 eV in a test with a small gap, and by 0.03 or less in four others.", "barrier_eV": 1.23, "each_run_with_its_scf": ["7.6 minutes on 32 vCPUs, with 17 GiB", "8.4 minutes on 32 vCPUs, with 17 GiB"]}, {"method": "RPA+ on HSE06's orbitals", "program": "dft", "how": "HSE06's value, plus the change from HSE06 to exact exchange with random-phase correlation and a local short-range correction, evaluated once on HSE06's orbitals. That is for the whole cell of 96 sites at 500 eV, without the cores' correlation, at the one k-point (½, ½, 0).", "known_error": "It wasn't checked on this sort of defect, and was no nearer than r²SCAN to other guests' measured barriers. Other k-points moved its change by up to 0.05 eV in five hops in Si and Ge.", "barrier_eV": 1.24, "each_run_with_its_scf": ["9.6 minutes on 32 vCPUs, with 24 GiB", "9.4 minutes on 32 vCPUs, with 24 GiB"]}, {"method": "CCSD(T) embedded in RPA+", "program": "dft", "how": "The value in RPA+ on HSE06's orbitals, plus the change when coupled cluster with singles, doubles and perturbative triples replaces it for 66 electrons on and around 1 Au, 3 Al and 6 N, in the same cell and at the same k-point. It keeps about 8 to 11 virtual natural orbitals for each occupied one, with an MP2 correction for more. The rest of the crystal stays in RPA+.", "known_error": "It wasn't checked on this sort of defect, and was no nearer than r²SCAN to other guests' measured barriers. A larger region or more virtual orbitals moved it by up to 0.03 eV in five simple closed-shell hops.", "barrier_eV": 1.2, "each_run_with_its_scf_and_rpa": ["39.7 minutes on 32 vCPUs, with 42 GiB", "38.4 minutes on 32 vCPUs, with 42 GiB"]}], "warnings_in_those_runs": {"correlation_precision": "With these settings, the correlated method runs partly below double precision."}, "structures": {"about": "r²SCAN's places in the smaller cell, in Å, of the atoms near the change, at the minimum and then at the saddle, where like atoms are paired by nearness. The saddle needn't lie beside the minimum, so the arrows needn't show a single hop, and an atom's periodic image may be nearer to the guest than the place that is shown. A star marks CCSD(T)'s region.", "unit_cell_ang": [[3.107, 0.0, 0.0], [-1.553, 2.69, 0.0], [0.0, 0.0, 4.978]], "supercell_ang": [[0.0, 0.0, 9.957], [0.0, 10.762, 0.0], [-9.32, 5.381, 0.0]], "atoms": ["Au* 0.00 0.00 0.00 → -0.73 -0.72 -0.02", "Al* -1.47 -2.12 -0.91 → -1.49 -2.15 -1.82", "N* -1.46 -3.90 -1.48 → -1.46 -3.96 -1.60", "N* -3.01 -1.19 -1.48 → -3.08 -1.18 -1.63", "N* 0.09 -1.24 -1.68 → 0.21 -1.27 -1.86", "N* -1.45 -2.15 1.04 → -1.41 -2.09 1.64", "N* 0.09 0.64 1.85 → 0.11 0.54 1.65", "N* -1.52 -2.13 -3.97 → -1.54 -2.14 -3.89", "Al* 0.11 0.79 -2.08 → 0.12 0.65 -1.82", "Al* 0.10 -1.41 1.89 → 0.25 -1.30 2.05", "Al -1.47 -3.91 -3.38 → -1.47 -4.03 -3.53", "Al -3.04 -1.21 -3.37 → -3.15 -1.15 -3.54", "Al 0.09 -1.29 -3.62 → 0.14 -1.23 -3.85", "Al -2.98 0.62 -0.93 → -3.01 0.59 -0.94", "N -1.54 1.57 -1.73 → -1.51 1.54 -1.64", "Al -1.54 1.55 1.76 → -1.48 1.50 1.70", "N -2.99 0.60 1.00 → -3.01 0.59 1.01", "Al 1.65 -2.11 -0.91 → 1.65 -2.10 -0.90", "N 1.64 -2.14 1.04 → 1.66 -2.11 1.06", "Al 1.72 1.54 1.75 → 1.68 1.50 1.66", "N 1.74 1.57 -1.73 → 1.70 1.52 -1.60", "Al -3.01 -1.21 1.58 → -3.04 -1.19 1.70", "Al -3.02 -4.79 -0.90 → -3.01 -4.78 -0.90", "Al -4.57 -2.09 -0.90 → -4.56 -2.09 -0.91", "Al -1.47 -3.95 1.59 → -1.45 -3.93 1.66", "Al 0.09 -4.80 -0.89 → 0.08 -4.79 -0.90"]}, "run_times": ["r²SCAN single point, in the DFT code, 2 runs (97 atoms): 7 to 9 s each on 16 vCPUs (AMD EPYC).", "HSE06 single point, in the DFT code, 2 runs (97 atoms): 30 s each on 16 vCPUs (AMD EPYC).", "RPA+ single point on r²SCAN's orbitals, in the DFT code, 2 runs (97 atoms): 456 to 507 s each on 32 vCPUs (AMD EPYC).", "RPA+ single point on HSE06's orbitals, in the DFT code, 2 runs (97 atoms): 565 to 577 s each on 32 vCPUs (AMD EPYC).", "CCSD(T) within RPA+ single point on HSE06's orbitals, in the DFT code, 2 runs (97 atoms): 2,305 to 2,384 s each on 32 vCPUs (AMD EPYC)."]}